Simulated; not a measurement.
{"formula": "Sr6Au5Sb", "space_group": "Immm", "property": "Mössbauer parameters", "of": {"nucleus": "121Sb"}, "method": {"name": "r²SCAN", "program": "dft", "known_error": "In our tests its isomer shifts missed 16 measured ones by 0.5 mm/s on average, and its quadrupole couplings missed 83 measured ones of various elements, three of them Sb's, by 10% in the median."}, "notes": ["The parameters are for atoms at rest. Velocities are for the γ ray of 37.13 keV. The coupling is eQVzz, for the ground level's tabulated quadrupole moment Q of −543 mb (Stone, IAEA, INDC(NDS)-0833, 2021).", "The isomer shift is against InSb, from the density at the nucleus by a straight line that is fitted to the measured shifts of 16 sites. In our tests that line put InSb itself at +0.47 mm/s, and not at zero. How well it ranks similar crystals hasn't been tested.", "Spin–orbit coupling is left out, which can move the gradients at and beside Au and Sb. In our tests it moved some heavy elements' by next to nothing, and Bi's in Bi₂Se₃ by over half."], "caution": "Some of these results are doubtful; see the notes after them.", "structure": {"cell": {"a": 5.409, "b": 7.749, "c": 16.458}, "sites": [["Sr", "4g", 0, 0.2449, 0], ["Sr", "8l", 0, 0.2518, 0.3319], ["Au", "2b", 0, 0.5, 0.5], ["Au", "4i", 0, 0, 0.1657], ["Au", "4j", 0.5, 0, 0.3274], ["Sb", "2c", 0.5, 0.5, 0]], "relaxed_in": "r²SCAN", "starting_structure": "a calculated one from the Alexandria database"}, "values": {"sites": {"Sb": {"isomer_shift_mm_per_s": 0.84, "quadrupole_coupling_mm_per_s": 1.0, "Vzz_1e21_V_per_m2": -2.28, "asymmetry": 0.21, "Vzz_axis": "along b"}}}, "ground_state": {"method": "r²SCAN", "program": "dft", "energy_above_hull_meV_per_atom": 66, "magnetic_order": "none"}, "notes_on_the_results": {"notes": ["At Sb, a coarser mesh of k-points changes the quadrupole coupling by 0.06 mm/s.", "By Löwdin's projections, Sb's valence shell holds 1.46 s and 3.93 p electrons, of which the p orbital along the axis of Vzz holds 1.31 electrons, and the two across it 1.31 each on average. These counts move charge from anions to cations, so they compare only between sites with like neighbours, and to about 0.03 electron. In our tests an imbalance of under 0.2 electron followed the gradient poorly. In a few test crystals an s electron was worth about −19 mm/s of shift, and a p electron +1."]}, "run_times": {"this_property": ["r²SCAN single point with electric field gradients (12 atoms, 540 k-points): 20 s on 16 vCPUs (Intel Xeon).", "r²SCAN single point with electric field gradients (12 atoms, 243 k-points): 28 s on 4 vCPUs (AMD EPYC).", "r²SCAN single point (12 atoms, 243 k-points): 34 s on 4 vCPUs (AMD EPYC).", "Together these used 9.5 vCPU-minutes."]}}